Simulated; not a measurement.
{"subject": "2H-MoS₂ with O on 6.25% of the S sites (2.3×10²¹ cm⁻³)", "series": ["Dopants on 6.25% of the S sites of 2H-MoS₂ (2.3×10²¹ cm⁻³)", "O on S in 2H-MoS₂"], "host": {"name": "2H-MoS₂", "space_group": "P6_3/mmc", "conventional_vectors_ang": {"a": [3.173, 0.0, 0.0], "b": [-1.587, 2.748, 0.0], "c": [0.0, 0.0, 12.436]}, "about": "Its lattice was relaxed beforehand in our DFT code, with r²SCAN+rVV10. It's the bulk layered crystal, and not a monolayer. Where the cell has several layers, only one holds a dopant.", "conduction_edge_at": "0.53 of the way from Γ to K", "valence_edge_at": "Γ"}, "cell": {"about": "One neutral dopant in a periodic cell with the undoped lattice, so the dopants form an ordered array, all of them substitutional, with no pairs, clusters or compensating defects. It doesn't show whether so much can be dissolved, or how much of it would be active in a real sample. In particular, one neutral dopant can't form a negative DX centre by taking another's electron.", "formula": "Mo8S15O", "nearest_dopants_apart_ang": 6.3, "vectors_ang": [[3.173, -5.496, 0.0], [-3.173, -5.496, 0.0], [0.0, 0.0, -12.436]]}, "structure": {"method": "r²SCAN+rVV10 in VASP 6.6.1 (our patched build), on a k-mesh of 4×4×4, shifted off Γ, with our own optimiser. PBEsol first relaxed 6 starts with no symmetry in a cell of 72 atoms: the dopant on its site, with its neighbours moved out or in, with a bond broken in either of two ways, and shaken. r²SCAN+rVV10 then relaxed the lowest few there, each with the symmetry that it nearly had, and the best once more with no symmetry and a bond stretched. The lowest, and up to three others that might be lower at this concentration, were then relaxed in this cell. A form with less symmetry is taken only if it's lower by about 0.03 eV. In r²SCAN+rVV10, a dopant whose valence differs from the replaced atom's began with a moment, and unless one is given lost it, or was lower without it. A hybrid's own relaxation, which wasn't run, might trap a carrier that this leaves free.", "site": "S site, beside 3 Mo", "point_group": "3m", "keeps_the_site's_symmetry": true, "dopant's_move_ang": 0.46, "bonds_ang": ["Mo 2.080", "Mo 2.080", "Mo 2.080"], "the_replaced_atom's_bonds_ang": ["Mo 2.405", "Mo 2.405", "Mo 2.405"], "atoms_near_the_dopant_ang": ["O 0.000 0.000 0.000", "Mo 0.000 1.772 1.089", "Mo -1.535 -0.886 1.089", "Mo 1.535 -0.886 1.089", "S 0.000 0.000 2.727"]}, "lattice_strain": {"method": "r²SCAN+rVV10 in VASP 6.6.1 (our patched build): the doped cell's stress, less the undoped cell's and corrected for the plane waves' cutoff and the forces left on its atoms, over the host's stiffness. This is the strain that would free the cell, to first order, averaged over the dopant's orientations. It includes the free carriers' own effect. The bands below are at the undoped lattice, and the gap's further change is the undoped host's under this strain, in r²SCAN+rVV10.", "known_error": "Against measured lattices, for 17 dopants in Si, Ge, diamond, GaAs, GaSb and two oxides, the median error in the strain over the dopants' density was 0.25 Å³, or 9%, with every sign right, which passed our check. In those oxides, Nb's in SrTiO₃ was 1% too large, and Sn's in In₂O₃ 37% too small. It has no layered host.", "mean_linear_strain_percent": -0.554, "by_axis_percent": {"across c": -0.847, "along c": 0.032}, "linear_strain_over_the_dopants'_density_ang3": -2.4, "gap's_further_change_eV": 0.017}, "bands": {"method": "Each method is a self-consistent run in VASP 6.6.1 (our patched build) on the structure above, with a Gaussian smearing of 0.08 eV and no spin–orbit coupling. Our own script unfolds its orbitals by projecting them on the host's Bloch states. A doped cell's band edge is where most of the weight of the host's edge state has gone, so the dopant's own states may lie in the gap beyond it. Where the dopant splits degenerate states, an edge or valley is the mean of those that fold onto one k-point of the cell. Changes are from the same cell with no dopant, and an edge's own shift is against the mean potential at the cores of the host's atoms beyond the dopant's neighbours. A share on an atom is that of the weight within all the atoms' spheres. Carriers count as free where over half of their orbital (or 35%, if that gives a whole number of them) lies on the host's few states nearest the edge, or nearly all on its nearest dozen, and the edge itself holds some. Two filled orbitals that share one such state evenly count as one. The plane waves reach 430 eV, with the PAW files Mo_sv, O_GW and S_GW. The array folds host states near the conduction edge onto each other, and the dopant's self-consistent potential mixes them. The scattering potential is the root-mean-square matrix element between those that first become nearly level, about 0.02 eV from the edge and 1.14 Å⁻¹ apart, times the cell's volume. Where a second band is nearly level at the same wavevector, the mean includes the element with it too, which may be zero by symmetry. In the Born approximation the rate of scattering between them goes as its square. It isn't a mobility, and says nothing of scattering between other states. It's left out where the dopant mixes them strongly with further levels.", "known_error": "It missed our check on the differences between one host's dopants. In our tests on F in ZnO and Al in Si, a cutoff of 620 eV with finer grids moved the meta-GGAs' change of gap, Fermi level and mass by at most 1%. For Al in 54 atoms of Si, a finer k-mesh moved HSE06's by 3%, 1% and under 1%. The array's shape matters. For 147 dopants in two shapes of cell, scaled to one concentration, r²SCAN's change of gap differed by a median of 0.012 eV (28% of it), and for one in ten by over 0.04 eV, or more than its own size.", "HSE06, a screened hybrid": {"k_mesh": "3×3×3, through Γ", "spin": "It was run without spin.", "outcome": "It gives no free carriers.", "undoped_gap_eV": 1.489, "gap_change_eV": 0.021, "conduction_edge": {"shift_eV": 0.09, "weight_kept_percent": 95, "on_the_dopant_percent": 1.3, "split_between": [{"shift_eV": 0.052, "weight_percent": 71}, {"shift_eV": 0.209, "weight_percent": 24}]}, "valence_edge": {"shift_eV": 0.069, "weight_kept_percent": 93, "on_the_dopant_percent": 4.8}, "gap_between_the_cell's_filled_and_empty_bands_at_the_k_points_run_eV": 1.116, "next_valleys": [{"band": "conduction", "at": "K", "from_the_edge_when_undoped_eV": 0.003, "change_eV": -0.221}], "conduction_band_at_the_level_that_one_electron_for_each_dopant_would_reach": {"slope_over_the_undoped_band's": 0.81, "at_each_pair_of_k_points": [0.79, 0.83], "with_only_the_seven_nearest_put_down_to_the_array": 0.81, "with_the_array's_own_slowing": 0.78, "weight_kept_percent": 89, "on_the_dopant_percent": 1.7, "mostly_in_its_shell": "p", "on_the_replaced_atom_when_undoped_percent": 1.8}, "scattering_potential_for_electrons_eV_ang3": 16.0, "notes": ["The cell's own gap is narrower than that between these edges, since other states lie between them."]}, "r²SCAN, a meta-GGA": {"k_mesh": "6×6×6, shifted off Γ", "spin": "It was run without spin.", "outcome": "It gives no free carriers.", "undoped_gap_eV": 1.03, "gap_change_eV": 0.003, "conduction_edge": {"shift_eV": 0.082, "weight_kept_percent": 94, "on_the_dopant_percent": 1.4, "split_between": [{"shift_eV": 0.047, "weight_percent": 69}, {"shift_eV": 0.188, "weight_percent": 24}]}, "valence_edge": {"shift_eV": 0.079, "weight_kept_percent": 92, "on_the_dopant_percent": 5.4}, "gap_between_the_cell's_filled_and_empty_bands_at_the_k_points_run_eV": 0.741, "next_valleys": [{"band": "conduction", "at": "K", "from_the_edge_when_undoped_eV": 0.065, "change_eV": -0.199}], "conduction_band_at_the_level_that_one_electron_for_each_dopant_would_reach": {"slope_over_the_undoped_band's": 0.79, "at_each_pair_of_k_points": [0.76, 0.82], "with_only_the_seven_nearest_put_down_to_the_array": 0.79, "with_the_array's_own_slowing": 0.79, "weight_kept_percent": 92, "on_the_dopant_percent": 2.0, "mostly_in_its_shell": "p", "on_the_replaced_atom_when_undoped_percent": 1.8}, "scattering_potential_for_electrons_eV_ang3": 14.0, "notes": ["The cell's own gap is narrower than that between these edges, since other states lie between them."]}, "TASK, a meta-GGA made for band gaps": {"k_mesh": "6×6×6, shifted off Γ", "spin": "It was run without spin.", "outcome": "It gives no free carriers.", "undoped_gap_eV": 1.226, "gap_change_eV": -0.001, "conduction_edge": {"shift_eV": 0.077, "weight_kept_percent": 94, "on_the_dopant_percent": 1.4, "split_between": [{"shift_eV": 0.038, "weight_percent": 68}, {"shift_eV": 0.187, "weight_percent": 25}]}, "valence_edge": {"shift_eV": 0.079, "weight_kept_percent": 92, "on_the_dopant_percent": 5.3}, "gap_between_the_cell's_filled_and_empty_bands_at_the_k_points_run_eV": 0.794, "next_valleys": [{"band": "conduction", "at": "K", "from_the_edge_when_undoped_eV": -0.071, "change_eV": -0.199}], "scattering_potential_for_electrons_eV_ang3": 15.0, "notes": ["The cell's own gap is narrower than that between these edges, since other states lie between them.", "In this method the undoped conduction band has another state 0.07 eV further into the gap than the edge that is followed, and so a narrower gap than is given."]}, "LAK, a meta-GGA made for gaps and bonding": {"k_mesh": "6×6×6, shifted off Γ", "spin": "It was run without spin.", "outcome": "It gives no free carriers.", "undoped_gap_eV": 1.08, "gap_change_eV": 0.0, "conduction_edge": {"shift_eV": 0.076, "weight_kept_percent": 95, "on_the_dopant_percent": 1.4, "split_between": [{"shift_eV": 0.044, "weight_percent": 70}, {"shift_eV": 0.17, "weight_percent": 25}]}, "valence_edge": {"shift_eV": 0.076, "weight_kept_percent": 92, "on_the_dopant_percent": 5.3}, "gap_between_the_cell's_filled_and_empty_bands_at_the_k_points_run_eV": 0.764, "next_valleys": [{"band": "conduction", "at": "K", "from_the_edge_when_undoped_eV": 0.039, "change_eV": -0.195}], "conduction_band_at_the_level_that_one_electron_for_each_dopant_would_reach": {"slope_over_the_undoped_band's": 0.78, "at_each_pair_of_k_points": [0.72, 0.83], "with_only_the_seven_nearest_put_down_to_the_array": 0.78, "with_the_array's_own_slowing": 0.78, "weight_kept_percent": 93, "on_the_dopant_percent": 1.8, "mostly_in_its_shell": "p", "on_the_replaced_atom_when_undoped_percent": 1.8}, "scattering_potential_for_electrons_eV_ang3": 13.0, "notes": ["The cell's own gap is narrower than that between these edges, since other states lie between them."]}, "agreement": "The methods agree on the number of free carriers. At the undoped lattice the gap widens in HSE06, and changes by no more than 0.01 eV in r²SCAN, TASK and LAK."}, "run_times": ["PBEsol relaxation of a doped cell in VASP, 6 runs (72 atoms): 742 to 1,607 s each on 8 vCPUs (AMD EPYC).", "r²SCAN+rVV10 relaxation of a doped cell in VASP, 2 runs (72 atoms): 1,325 to 2,390 s each on 32 vCPUs (AMD EPYC).", "r²SCAN+rVV10 relaxation of a doped cell in VASP (24 atoms): 481 s on 8 vCPUs (AMD EPYC).", "r²SCAN+rVV10 stress of the doped cell in VASP (24 atoms): 969 s on 16 vCPUs (Intel Xeon).", "r²SCAN+rVV10 stress of the undoped cell in VASP (24 atoms): 587 s on 16 vCPUs (Intel Xeon).", "r²SCAN bands of the doped cell in VASP (24 atoms): 419 s on 16 vCPUs (Intel Xeon).", "r²SCAN bands of the undoped cell in VASP (24 atoms): 352 s on 16 vCPUs (AMD EPYC).", "TASK bands of the doped cell in VASP (24 atoms): 345 s on 16 vCPUs (AMD EPYC).", "TASK bands of the undoped cell in VASP (24 atoms): 322 s on 16 vCPUs (Intel Xeon).", "LAK bands of the doped cell in VASP (24 atoms): 316 s on 16 vCPUs (Intel Xeon).", "LAK bands of the undoped cell in VASP (24 atoms): 322 s on 16 vCPUs (AMD EPYC).", "HSE06 bands of the doped cell in VASP (24 atoms): 1,880 s on 32 vCPUs (Intel Xeon).", "HSE06 bands of the undoped cell in VASP (24 atoms): 2,082 s on 32 vCPUs (AMD EPYC)."]}